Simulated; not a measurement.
{"formula": "LaAg2IrO6", "space_group": "P2_1/c", "property": "Mössbauer parameters", "of": {"nucleus": "193Ir"}, "method": {"name": "r²SCAN", "program": "dft", "known_error": "These runs use the DFT code's usual PAW data, as the ground state did."}, "notes": ["The hyperfine field rests on the calculated magnetic order, leaves out its orbital and dipolar parts, which can be as large, and isn't given as a value. It has hardly been tested at this nucleus, and may be several times off.", "Spin–orbit coupling is left out, which can move the gradients at and beside Ir. In our tests it moved some heavy elements' by next to nothing, and Bi's in Bi₂Se₃ by over half.", "The gradients are those of the magnetic state, whose order, uneven filling of the orbitals or slight distortion can give a site a gradient or an asymmetry that the structure's symmetry forbids.", "The gradient at Ir depends on how its open d shell is filled, which spin–orbit coupling, left out here, can change. In our tests on four salts of Fe with nearly degenerate d orbitals, the splittings were mostly 1.6 to 3 times too large.", "Where the asymmetry is near 1, the signs and Vzz's axis say little.", "The remaining notes are on the crystal's structure and ground state.", "Without a U, r²SCAN can turn an insulating oxide or halide with moments into a metal.", "The magnetic orders were compared without spin–orbit coupling, which is strong on Ir, and can change which is lowest.", "r²SCAN can give a metal moments that are too large, or that the real one lacks, and can choose the wrong order."], "values": {"sites": {"Ir": {"isomer_shift_mm_per_s": 1.05, "quadrupole_splitting_mm_per_s": 0.9, "Vzz_1e21_V_per_m2": 5.1, "asymmetry": 0.95, "Vzz_axis": "at 30° to its shortest bond (to O)", "contact_hyperfine_field_T": null}}}, "structure": {"cell": {"a": 5.739, "b": 5.719, "c": 9.986, "beta": 124.67}, "sites": [["Ag", "4e", 0.2374, 0.0216, 0.7443], ["La", "2a", 0, 0, 0], ["Ir", "2d", 0.5, 0, 0.5], ["O", "4e", 0.1891, 0.071, 0.2809], ["O", "4e", 0.2449, 0.6474, 0.0377], ["O", "4e", 0.4263, 0.2123, 0.0644]], "relaxed_in": "r²SCAN", "starting_structure": "a calculated one from the Alexandria database"}, "ground_state": {"method": "r²SCAN", "program": "dft", "energy_above_hull_meV_per_atom": 89, "magnetic_order": "antiferromagnetic"}, "notes_on_the_results": {"notes": ["The parameters are for atoms at rest. Velocities are for the γ ray of 73 keV. The splitting has the sign of eQVzz, for the ground level's tabulated quadrupole moment Q of +751 mb (Stone, IAEA, INDC(NDS)-0833, 2021).", "At Ir the calculation gives a contact hyperfine field of size 50.9 T.", "By Löwdin's projections in the DFT code, Ir's d orbitals hold 6.53 electrons, and dxy + dx²−y² − (dxz + dyz)/2 − dz² is +0.02, with z along the axis of Vzz. These counts move charge from anions to cations, so they compare only between sites with like neighbours, and to about 0.03 electron. A positive imbalance makes Vzz more positive, but uneven p orbitals, which aren't counted, often outweigh it.", "The isomer shift is against Ir metal, from the density at the nucleus by a straight line that is fitted to the measured shifts of 7 sites. So few sites make the known error itself unsure, and five of them are complex ions, which we calculated in salts of our own choice."]}, "run_times": {"this_property": ["r²SCAN single point with electric field gradients (40 atoms, 200 k-points, spin-polarised): 4.8 min on 16 vCPUs (Intel Xeon).", "r²SCAN single point with electric field gradients on a coarser k-mesh as a check (40 atoms, 96 k-points, spin-polarised): 48 s on 16 vCPUs (Intel Xeon).", "r²SCAN single point (40 atoms, 168 k-points, spin-polarised): 4.2 min on 16 vCPUs (AMD EPYC).", "Together these used 2.6 vCPU-hours."]}}